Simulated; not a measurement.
{"property": "hyperfine couplings of a paramagnetic defect, as ESR and ENDOR would see them", "host": "α-Al₂O₃", "formula": "Al2O3", "defect": "Hf on a site of Al next to a vacancy of Al", "symbol": "Hf_Al–v_Al", "charge": 0, "spin_S": "1", "method": "Every coupling is calculated by DFT, and not measured, in the plane-wave PAW program VASP 6.6.1 (a patched build), with the tensors as in Szász, Hornos, Marsman and Gali (Phys. Rev. B 88, 075202). Each is under its method's name: the screened hybrid HSE06; DD-PBE0, an unscreened hybrid with a share of 1/ε∞ = 0.322 of exact exchange (with ε∞ from r²SCAN in our DFT code); the meta-GGA r²SCAN; or the GGA PBEsol. With less exact exchange a trapped carrier tends to spread further. The cell has 190 sites, on r²SCAN's lattice from our DFT code, with the Γ point alone, a cutoff of 400 eV and the PAW files Al_GW, Hf_sv and O. The starting structure and the spin came from an earlier search over sites, shapes and spins, in r²SCAN and HSE06 in our DFT code. HSE06 relaxed it at that spin, aiming at forces under 0.05 eV/Å. Each method was then made self-consistent at that one structure and spin, from HSE06's orbitals. The contact term includes VASP's perturbative term for the core's polarisation at O, which VASP finds with a GGA's potential in every method. It leaves out the frozen core's polarisation at Al and Hf. No quadrupole coupling is given for Hf, as the field gradient there depends too much on the PAW file or on spin–orbit coupling. No zero-field splitting is given, since this method can't give one for spins on heavier atoms or on separate anions. The calculation is scalar-relativistic, with no spin–orbit coupling, and so has no g shift and no orbital term. It has no vibrations either. Nuclear spins, moments and abundances are from EasySpin's table, after Stone (IAEA INDC(NDS)-0658 and 0650).", "lab_check": "For nuclei other than transition-metal guests' own, the method passed its check against 73 measured couplings of 45 centres: HSE06's median error in a coupling's size was 7%, with 65 within 30%. DD-PBE0's was 7%, r²SCAN's 10% and PBEsol's 19%. HSE06's median error in 16 measured quadrupole couplings' sizes was 8%, and 58 of 71 centres had the point group of their source's model. Signs weren't checked, and many of the measured values were read from abstracts or from others' tables. Another 8 measured centres have no finished calculation.", "known_error": "In tests in HSE06 on a few centres, the largest coupling of the atom with the most spin changed by up to 7% in a cell twice as large (5 centres, in SiC, AlN, Si₃N₄ and HfO₂), by up to 3% with a higher cutoff and finer grids (9 centres), and by under 1% when relaxed further (10). In the first two of those tests, weaker couplings changed by up to 11% and 6%. All of those were at the Γ point. For five more centres in smaller cells of InGaZnO₄, In₂O₃ and ZnO, three of them at a mean-value point, the higher cutoff and finer grids changed none by over 4%. In narrower gaps the spin reaches further, and the errors are larger: for Se⁺ in Si, in PBEsol, 512 sites on a mesh changed the nearest Si's coupling by about 20%, and a weaker one by over a factor of two. Each PAW file was tested on a few small radicals or free ions, against all-electron X2C in PySCF in the same functional, with the coupling's operator by our own code. Each isotope below has VASP's error in a for the worst test with s-like spin, and for the worst with pure p or d spin, whose a comes from polarisation alone, where there was such a test. Those errors are percentages of the all-electron HSE06 value, and a positive one lies on the side away from zero. With p or d spin, much of r²SCAN's and PBEsol's difference from HSE06 in a is this error in the core's treatment, so b and the atoms' spins compare the functionals more fairly. The field gradients weren't tested in that way. Quadrupole couplings of B, Zn, Ga, Ge and In may be somewhat off. Searching 61 defects again, with three times the random moves, found a lower state at 7 of their 183 stable charges (4%).", "definitions": "Couplings are for H = S·A·I, with the state's whole spin S, and include the sign of the isotope's magnetic moment. The isotropic part a is the contact term. The axial part b is half of the dipolar principal value of largest size, so an axial tensor has a + 2b along its axis and a − b across it. At g = 2, 28.0 MHz splits a line by 1 mT. Vzz is the electric field gradient's principal value of largest size, and η is |Vxx − Vyy|/|Vzz|. In the methods other than HSE06, b and Vzz are from the principal values whose axes lie nearest to HSE06's. An atom's spin is the net spin, in electrons, of all the space that is nearer to it than to any other atom, so a vacancy's is shared among its neighbours. The parts by angular momentum are those within its PAW sphere, which misses much of a diffuse orbital and can take in some of a neighbour's. Places are in Å from the defect's middle. They and the axes are in the Cartesian frame of the primitive cell below. A small v is a vacancy.", "notes": ["The quadrupole coupling of Al may be somewhat too small, through its PAW file."], "structure_in_HSE06": {"in_words": "One Hf lies 0.30 Å from a 6-fold site of Al, with 6 O at 1.90 to 2.25 Å. A 6-fold site of Al is empty, 2.51 Å from the Hf.", "atoms_as_element_x_y_z_spin": ["Hf 0.02 -1.23 0.26 0.00", "O -0.95 0.08 1.23 0.00", "O 0.75 -0.28 -1.30 0.02", "O 1.78 -1.64 1.11 0.00", "O 1.03 2.78 -1.12 0.79", "O 1.48 1.15 1.16 0.00", "O -1.90 1.34 -1.12 0.79", "O -1.53 -1.54 -1.15 0.00", "O -0.97 -2.92 1.08 0.00", "O -0.77 2.61 1.18 0.02", "O 0.76 -2.82 -1.15 0.00", "Al -0.04 1.30 2.28 0.00"]}, "spin_on_all_atoms_by_element": {"HSE06": {"Al": -0.03, "Hf": 0.0, "O": 2.03}, "DD-PBE0": {"Al": -0.03, "Hf": 0.0, "O": 2.03}, "r²SCAN": {"Al": -0.03, "Hf": 0.0, "O": 2.03}, "PBEsol": {"Al": -0.01, "Hf": 0.0, "O": 2.01}}, "isotopes": {"¹⁷⁷Hf": {"I": "7/2", "γ/2π_MHz/T": 1.728, "Q_barn": 3.37, "natural_abundance_percent": 18.6, "tests_on_radicals": {"with pure d spin": "none", "with s-like spin": {"all_electron_a_in_HSE06_MHz": 511, "VASP's_error_percent": {"HSE06": 10, "r²SCAN": 10, "PBEsol": 12}}, "VASP's_error_in_b_in_HSE06_percent": -7}}, "¹⁷O": {"I": "5/2", "γ/2π_MHz/T": -5.774, "Q_barn": -0.0256, "natural_abundance_percent": 0.038, "tests_on_radicals": {"with s-like spin": {"all_electron_a_in_HSE06_MHz": -275, "VASP's_error_percent": {"HSE06": 3, "r²SCAN": 15, "PBEsol": 6}}, "with pure p spin": {"all_electron_a_in_HSE06_MHz": -58.8, "VASP's_error_percent": {"HSE06": 5, "r²SCAN": 69, "PBEsol": 19}}, "VASP's_error_in_b_in_HSE06_percent": 2}}, "²⁷Al": {"I": "5/2", "γ/2π_MHz/T": 11.103, "Q_barn": 0.1466, "natural_abundance_percent": 100.0, "tests_on_radicals": {"with s-like spin": {"all_electron_a_in_HSE06_MHz": 640, "VASP's_error_percent": {"HSE06": -1, "r²SCAN": -5, "PBEsol": 0}}, "with pure p spin": {"all_electron_a_in_HSE06_MHz": -118, "VASP's_error_percent": {"HSE06": 4, "r²SCAN": 11, "PBEsol": -4}}, "VASP's_error_in_b_in_HSE06_percent": 0}}}, "about_the_shells": "No symmetry was imposed on the runs. The approximate point group has those of the crystal's operations that keep the nearby atoms within 0.07 Å (0.2 Å in a flexible network, if its bonds match), and the main spins and their couplings within 15%, in HSE06 or on a mesh if one was run. Spins and tensors are averaged over it, since the supercell and its k-point often have less symmetry than the defect. Where they split like nuclei by more than that, the group found is too low. A shell is the nuclei of one element that lie about as far from the defect's middle and whose principal values match within about 5% of the largest, by symmetry or by chance. Its values are their mean, and its place, neighbours and axis are those of one of them. Only the defect's own atoms, those with the most spin and the most strongly coupled are given, and none that lies nearly as close to the defect's image in the next cell. The values are for one frozen structure, whose spin can be gathered on fewer atoms than ESR finds. A real centre that hops or tunnels between like distortions shows their average, and one on another of the host's sites may differ.", "approximate_point_group": "C1", "shells": [{"nucleus": "¹⁷⁷Hf", "count": 1, "role": "the defect's own", "place_Å": "0.02 -1.23 0.26", "from_the_nearest_atom_with_the_most_spin_Å": 3.48, "neighbours": "6 O at 1.90 to 2.25 Å", "spin_on_each_atom": {"HSE06": -0.001, "DD-PBE0": -0.001, "r²SCAN": -0.001, "PBEsol": 0.0}, "spin_in_its_sphere_in_HSE06": {"d": -0.001}, "isotropic_a_MHz": {"HSE06": -0.49, "DD-PBE0": -0.42, "r²SCAN": -0.82, "PBEsol": -1.19}, "axial_b_MHz": {"HSE06": 0.04, "DD-PBE0": 0.04, "r²SCAN": 0.05, "PBEsol": 0.02}, "principal_values_in_HSE06_MHz": [-0.55, -0.52, -0.41]}, {"nucleus": "¹⁷O", "count": 1, "role": "the one with the most spin in HSE06", "place_Å": "-1.90 1.34 -1.12", "neighbours": "3 Al at 1.88 to 1.95 Å", "spin_on_each_atom": {"HSE06": 0.794, "DD-PBE0": 0.827, "r²SCAN": 0.722, "PBEsol": 0.609}, "spin_in_its_sphere_in_HSE06": {"s": 0.012, "p": 0.649}, "isotropic_a_MHz": {"HSE06": -25.0, "DD-PBE0": -28.0, "r²SCAN": -46.5, "PBEsol": -13.7}, "core's_part_of_a_in_HSE06_MHz": 51.7, "axial_b_MHz": {"HSE06": -61.6, "DD-PBE0": -63.8, "r²SCAN": -56.7, "PBEsol": -46.9}, "principal_values_in_HSE06_MHz": [-148, 36.6, 36.5], "axis_of_b_in_HSE06": "0.99 -0.14 -0.01", "quadrupole_coupling_eQVzz/h_MHz": {"HSE06": -13.2, "DD-PBE0": -13.9, "r²SCAN": -11.8, "PBEsol": -9.05}, "η_in_HSE06": 0.23}, {"nucleus": "¹⁷O", "count": 1, "place_Å": "1.03 2.78 -1.12", "from_the_nearest_atom_with_the_most_spin_Å": 3.26, "neighbours": "3 Al at 1.87 to 1.93 Å", "spin_on_each_atom": {"HSE06": 0.789, "DD-PBE0": 0.823, "r²SCAN": 0.711, "PBEsol": 0.595}, "spin_in_its_sphere_in_HSE06": {"s": 0.012, "p": 0.646}, "isotropic_a_MHz": {"HSE06": -25.1, "DD-PBE0": -28.2, "r²SCAN": -46.0, "PBEsol": -13.5}, "core's_part_of_a_in_HSE06_MHz": 51.4, "axial_b_MHz": {"HSE06": -61.4, "DD-PBE0": -63.7, "r²SCAN": -56.0, "PBEsol": -45.9}, "principal_values_in_HSE06_MHz": [-148, 36.4, 36.1], "axis_of_b_in_HSE06": "0.62 0.78 0.01", "quadrupole_coupling_eQVzz/h_MHz": {"HSE06": -13.1, "DD-PBE0": -13.8, "r²SCAN": -11.5, "PBEsol": -8.8}, "η_in_HSE06": 0.22}, {"nucleus": "¹⁷O", "count": 1, "place_Å": "3.05 3.85 -1.11", "from_the_nearest_atom_with_the_most_spin_Å": 5.55, "neighbours": "4 Al at 1.85 to 2.10 Å", "spin_on_each_atom": {"HSE06": 0.141, "DD-PBE0": 0.127, "r²SCAN": 0.149, "PBEsol": 0.156}, "spin_in_its_sphere_in_HSE06": {"s": 0.005, "p": 0.124}, "isotropic_a_MHz": {"HSE06": -17.9, "DD-PBE0": -19.1, "r²SCAN": -20.0, "PBEsol": -12.7}, "core's_part_of_a_in_HSE06_MHz": 10.0, "axial_b_MHz": {"HSE06": -12.3, "DD-PBE0": -11.3, "r²SCAN": -12.8, "PBEsol": -12.8}, "principal_values_in_HSE06_MHz": [-42.5, -5.68, -5.57], "axis_of_b_in_HSE06": "0.89 0.45 0.09", "quadrupole_coupling_eQVzz/h_MHz": {"HSE06": 3.5, "DD-PBE0": 3.38, "r²SCAN": 3.43, "PBEsol": 3.39}, "η_in_HSE06": 0.73}, {"nucleus": "¹⁷O", "count": 1, "place_Å": "-3.83 2.57 -1.10", "from_the_nearest_atom_with_the_most_spin_Å": 2.29, "neighbours": "4 Al at 1.85 to 2.08 Å", "spin_on_each_atom": {"HSE06": 0.138, "DD-PBE0": 0.124, "r²SCAN": 0.146, "PBEsol": 0.156}, "spin_in_its_sphere_in_HSE06": {"s": 0.005, "p": 0.121}, "isotropic_a_MHz": {"HSE06": -17.1, "DD-PBE0": -18.2, "r²SCAN": -19.2, "PBEsol": -12.1}, "core's_part_of_a_in_HSE06_MHz": 9.83, "axial_b_MHz": {"HSE06": -12.0, "DD-PBE0": -11.0, "r²SCAN": -12.6, "PBEsol": -12.8}, "principal_values_in_HSE06_MHz": [-41.2, -5.1, -4.99], "axis_of_b_in_HSE06": "0.83 -0.55 -0.10", "quadrupole_coupling_eQVzz/h_MHz": {"HSE06": 3.43, "DD-PBE0": 3.31, "r²SCAN": 3.36, "PBEsol": 3.35}, "η_in_HSE06": 0.72}, {"nucleus": "²⁷Al", "count": 2, "place_Å": "-2.42 2.63 -2.46", "from_the_nearest_atom_with_the_most_spin_Å": 1.93, "neighbours": "6 O at 1.82 to 1.98 Å", "spin_on_each_atom": {"HSE06": -0.007, "DD-PBE0": -0.007, "r²SCAN": -0.006, "PBEsol": -0.003}, "spin_in_its_sphere_in_HSE06": {"s": -0.003, "p": -0.004, "d": -0.001}, "isotropic_a_MHz": {"HSE06": -11.9, "DD-PBE0": -12.2, "r²SCAN": -10.5, "PBEsol": -9.19}, "axial_b_MHz": {"HSE06": 0.63, "DD-PBE0": 0.67, "r²SCAN": 0.52, "PBEsol": 0.41}, "principal_values_in_HSE06_MHz": [-12.6, -12.5, -10.6], "axis_of_b_in_HSE06": "0.59 -0.58 0.56", "quadrupole_coupling_eQVzz/h_MHz": {"HSE06": 3.24, "DD-PBE0": 3.26, "r²SCAN": 3.17, "PBEsol": 3.33}, "η_in_HSE06": 0.55}, {"nucleus": "²⁷Al", "count": 1, "place_Å": "-0.06 4.04 -1.98", "from_the_nearest_atom_with_the_most_spin_Å": 3.38, "neighbours": "6 O at 1.84 to 1.99 Å", "spin_on_each_atom": {"HSE06": -0.004, "DD-PBE0": -0.004, "r²SCAN": -0.005, "PBEsol": -0.003}, "spin_in_its_sphere_in_HSE06": {"s": -0.002, "p": -0.004}, "isotropic_a_MHz": {"HSE06": -9.89, "DD-PBE0": -10.1, "r²SCAN": -9.7, "PBEsol": -8.37}, "axial_b_MHz": {"HSE06": 0.58, "DD-PBE0": 0.6, "r²SCAN": 0.46, "PBEsol": 0.41}, "principal_values_in_HSE06_MHz": [-10.8, -10.2, -8.73], "axis_of_b_in_HSE06": "-0.55 0.71 -0.44", "quadrupole_coupling_eQVzz/h_MHz": {"HSE06": -2.03, "DD-PBE0": -2.11, "r²SCAN": -1.82, "PBEsol": -1.83}, "η_in_HSE06": 0.41}, {"nucleus": "²⁷Al", "count": 1, "place_Å": "-2.45 -0.21 -2.02", "from_the_nearest_atom_with_the_most_spin_Å": 1.88, "neighbours": "6 O at 1.83 to 1.96 Å", "spin_on_each_atom": {"HSE06": -0.004, "DD-PBE0": -0.004, "r²SCAN": -0.005, "PBEsol": -0.003}, "spin_in_its_sphere_in_HSE06": {"s": -0.002, "p": -0.004}, "isotropic_a_MHz": {"HSE06": -9.77, "DD-PBE0": -9.99, "r²SCAN": -9.66, "PBEsol": -8.38}, "axial_b_MHz": {"HSE06": 0.69, "DD-PBE0": 0.71, "r²SCAN": 0.58, "PBEsol": 0.53}, "principal_values_in_HSE06_MHz": [-10.5, -10.4, -8.38], "axis_of_b_in_HSE06": "0.28 0.86 0.42", "quadrupole_coupling_eQVzz/h_MHz": {"HSE06": -1.84, "DD-PBE0": -1.89, "r²SCAN": -1.71, "PBEsol": -1.79}, "η_in_HSE06": 0.43}], "agreement_between_methods": {"about": "Each is against HSE06. The overlap is 1 − Σ|s − s′|/Σ(|s| + |s′|) over all atoms, and is 1 where their spins are the same. The counts and the mean are over the shells above that have a principal value of 5 MHz or more in HSE06, and the mean is of the changes' sizes, in the principal value whose axis lies nearest to that of HSE06's largest.", "DD-PBE0": {"overlap_of_the_atoms'_spins": 0.97, "shells_with_the_same_sign_of_a": "7 of 7", "same_strongest_shell": true, "mean_change_in_the_largest_principal_value_percent": 3}, "r²SCAN": {"overlap_of_the_atoms'_spins": 0.93, "shells_with_the_same_sign_of_a": "7 of 7", "same_strongest_shell": true, "mean_change_in_the_largest_principal_value_percent": 7}, "PBEsol": {"overlap_of_the_atoms'_spins": 0.82, "shells_with_the_same_sign_of_a": "7 of 7", "same_strongest_shell": true, "mean_change_in_the_largest_principal_value_percent": 18}}, "host_crystal": {"space_group": "R-3c", "primitive_cell_Å": ["-4.7596 0.0000 0.0000", "2.3798 -4.1219 0.0000", "-2.3798 1.3740 4.3321"], "supercell_matrix": [[-2, -3, -1], [0, 2, -1], [3, 0, -1]], "nearest_image_Å": 12.7}, "run_times": ["a rough start in PBEsol or PBEsol+U, an HSE06 relaxation, and the couplings in HSE06 and then in the three other methods, in VASP (189 atoms): 4,450 s on 16 vCPUs (Intel Xeon)."]}